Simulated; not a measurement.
{"formula": "KAg2PS4", "space_group": "I-42m", "property": "band gap under pressure", "method": {"name": "r²SCAN, from cells of slightly less and more volume with the shape and atoms relaxed, at 0 K", "program": "dft", "known_error": "In our tests of r²SCAN on nine mostly stiff crystals without moments, the gap's dE/d ln V was on average 1.0 eV from the measured one and its dE/dP 7 meV per GPa, though a soft crystal's error per GPa can be many times that."}, "notes": ["The remaining notes are on the crystal's structure and ground state.", "r²SCAN puts Cu's and Ag's filled d levels too high, so such a compound's gap is typically 0.6 to 1.1 eV too narrow, and can close."], "values": {"gap_slope_with_pressure_meV_per_GPa": -30.2, "gap_slope_with_log_volume_eV": 1.15, "least_direct_gap_slope_with_log_volume_eV": 5.33, "hydrostatic_bulk_modulus_GPa": 38.2}, "structure": {"cell": {"a": 6.632, "c": 8.247}, "sites": [["K", "2a", 0, 0, 0], ["Ag", "4d", 0, 0.5, 0.25], ["P", "2b", 0, 0, 0.5], ["S", "8i", 0.1813, 0.1813, 0.3601]], "relaxed_in": "r²SCAN", "starting_structure": "a measured one from the Crystallography Open Database"}, "ground_state": {"method": "r²SCAN", "program": "dft", "energy_above_hull_meV_per_atom": 0, "band_gap_eV": 1.61, "magnetic_order": "none"}, "notes_on_the_results": {"notes": ["With 2% less and more volume (steps of 0.02 in ln V), and the shape and atoms relaxed, the pressure changes by +0.80 and −0.73 GPa, which is a bulk modulus of 38.2 GPa. Each 1% of volume changes a by 0.08% and c by 0.83%.", "The r²SCAN gap changes by −24 meV when squeezed and by +23 meV when stretched, so dE/d ln V is 1.15 eV and dE/dP is −30.2 meV per GPa.", "The least direct gap changes by −106 meV when squeezed and by +107 meV when stretched, so its dE/d ln V is 5.33 eV and its dE/dP is −139.4 meV per GPa."]}, "run_times": {"this_property": ["r²SCAN relaxation in a fixed cell, 5 runs (8 atoms, 192 k-points): from 13 s (1 step) to 21 s (3 steps) on 4 vCPUs (AMD EPYC), summing to 85 s.", "r²SCAN single point with band energies, 3 runs (8 atoms, 75 k-points, bands at 37 k-points): 12 s each on 4 vCPUs (AMD EPYC), summing to 36 s.", "Together these used 8.1 vCPU-minutes."]}}